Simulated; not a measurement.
{"series": "Ions by the loss of Me from MMe3Et, in the gas", "what_changes": "the central atom, M", "about": "These values are gathered from the members' own records, and the series may have further members that aren't given here. A pair of members is compared in the methods that have both. The methods disagree on it if two put it in opposite orders, each by more than any stated margin, and it's otherwise too close to tell if one is within that margin. Signs are counted likewise. A percentage is null where the mean size is within the margin. Agreement between methods doesn't show that they're right.", "quantities": [{"quantity": "the threshold at 0 K of dissociative attachment, with the electron on what is lost, in eV", "methods_and_checks": ["A threshold is the least energy that an electron has to bring for the parts at rest, with no barrier or resonance calculated, and a negative one means that the step gives out energy. Single points in PySCF, in a triple-zeta basis with diffuse functions (quadruple zeta for CCSD(T)), on ωB97X-D3(BJ) structures, with a shared spin–orbit shift and, unless the value is vertical, zero-point energy. A member may never have been made. Each ion has the lowest form that any start reached. Other isomers weren't searched for, and may lie lower. Thresholds of attachment aren't checked against measurements."], "members": [{"member": "e⁻ + SiMe3Et → SiMe2Et + CH3⁻", "ωB97M-V": 3.97, "PBE0-D3(BJ)": 3.86, "r²SCAN-D4": 3.75, "B2GP-PLYP-D3(BJ)": 3.9, "CCSD(T)": 3.88}, {"member": "e⁻ + GeMe3Et → GeMe2Et + CH3⁻", "ωB97M-V": 3.39, "PBE0-D3(BJ)": 3.41, "r²SCAN-D4": 3.29, "B2GP-PLYP-D3(BJ)": 3.44, "CCSD(T)": 3.43}, {"member": "e⁻ + SnMe3Et → SnMe2Et + CH3⁻", "ωB97M-V": 2.93, "PBE0-D3(BJ)": 2.96, "r²SCAN-D4": 2.81, "B2GP-PLYP-D3(BJ)": 2.96, "CCSD(T)": 2.95}], "agreement": {"margin": 0.05, "all methods": {"on_each_member's_sign": {"agree": 3, "disagree": 0}, "on_each_pair's_order": {"agree": 3, "disagree": 0}}, "PBE0-D3(BJ) against ωB97M-V": {"on_each_member's_sign": {"agree": 3, "disagree": 0}, "on_each_pair's_order": {"agree": 3, "disagree": 0}, "mean_difference": -0.02, "mean_absolute_difference_as_percent_of_the_mean_size": 1.6, "mean_absolute_difference_in_changes_between_members_as_percent_of_their_mean_size": 13.5}, "r²SCAN-D4 against ωB97M-V": {"on_each_member's_sign": {"agree": 3, "disagree": 0}, "on_each_pair's_order": {"agree": 3, "disagree": 0}, "mean_difference": -0.147, "mean_absolute_difference_as_percent_of_the_mean_size": 4.3, "mean_absolute_difference_in_changes_between_members_as_percent_of_their_mean_size": 11.5}, "B2GP-PLYP-D3(BJ) against ωB97M-V": {"on_each_member's_sign": {"agree": 3, "disagree": 0}, "on_each_pair's_order": {"agree": 3, "disagree": 0}, "mean_difference": 0.00333, "mean_absolute_difference_as_percent_of_the_mean_size": 1.5, "mean_absolute_difference_in_changes_between_members_as_percent_of_their_mean_size": 11.5}, "CCSD(T) against ωB97M-V": {"on_each_member's_sign": {"agree": 3, "disagree": 0}, "on_each_pair's_order": {"agree": 3, "disagree": 0}, "mean_difference": -0.01, "mean_absolute_difference_as_percent_of_the_mean_size": 1.5, "mean_absolute_difference_in_changes_between_members_as_percent_of_their_mean_size": 12.5}}}, {"quantity": "the threshold at 0 K of dissociative ionisation, in eV", "methods_and_checks": ["A threshold is the least energy that an electron has to bring for the parts at rest, with no barrier or resonance calculated, and a negative one means that the step gives out energy. Single points in PySCF, in a triple-zeta basis with diffuse functions (quadruple zeta for CCSD(T)), on ωB97X-D3(BJ) structures, with a shared spin–orbit shift and, unless the value is vertical, zero-point energy. A member may never have been made. Each ion has the lowest form that any start reached. Other isomers weren't searched for, and may lie lower. The check that follows covers only the members that are marked as within it. On 16 measured thresholds of dissociative ionisation (of halomethanes, three hydrides and three carbonyls), ωB97M-V is off by a mean of 0.25 eV (2.1%), which passes the limit of 3% that was set beforehand, as do its trends."], "members": [{"member": "e⁻ + SiMe3Et → SiMe2Et⁺ + CH3 + 2 e⁻", "ωB97M-V": 10.0, "PBE0-D3(BJ)": 9.94, "r²SCAN-D4": 9.83, "B2GP-PLYP-D3(BJ)": 9.93, "CCSD(T)": 10.11}, {"member": "e⁻ + GeMe3Et → GeMe2Et⁺ + CH3 + 2 e⁻", "ωB97M-V": 9.59, "PBE0-D3(BJ)": 9.52, "r²SCAN-D4": 9.44, "B2GP-PLYP-D3(BJ)": 9.56, "CCSD(T)": 9.72}, {"member": "e⁻ + SnMe3Et → SnMe2Et⁺ + CH3 + 2 e⁻", "ωB97M-V": 9.22, "PBE0-D3(BJ)": 9.1, "r²SCAN-D4": 9.01, "B2GP-PLYP-D3(BJ)": 9.13, "CCSD(T)": 9.29}], "agreement": {"margin": 0.05, "all methods": {"on_each_member's_sign": {"agree": 3, "disagree": 0}, "on_each_pair's_order": {"agree": 3, "disagree": 0}}, "PBE0-D3(BJ) against ωB97M-V": {"on_each_member's_sign": {"agree": 3, "disagree": 0}, "on_each_pair's_order": {"agree": 3, "disagree": 0}, "mean_difference": -0.0833, "mean_absolute_difference_as_percent_of_the_mean_size": 0.9, "mean_absolute_difference_in_changes_between_members_as_percent_of_their_mean_size": 7.7}, "r²SCAN-D4 against ωB97M-V": {"on_each_member's_sign": {"agree": 3, "disagree": 0}, "on_each_pair's_order": {"agree": 3, "disagree": 0}, "mean_difference": -0.177, "mean_absolute_difference_as_percent_of_the_mean_size": 1.8, "mean_absolute_difference_in_changes_between_members_as_percent_of_their_mean_size": 7.7}, "B2GP-PLYP-D3(BJ) against ωB97M-V": {"on_each_member's_sign": {"agree": 3, "disagree": 0}, "on_each_pair's_order": {"agree": 3, "disagree": 0}, "mean_difference": -0.0633, "mean_absolute_difference_as_percent_of_the_mean_size": 0.7, "mean_absolute_difference_in_changes_between_members_as_percent_of_their_mean_size": 7.7}, "CCSD(T) against ωB97M-V": {"on_each_member's_sign": {"agree": 3, "disagree": 0}, "on_each_pair's_order": {"agree": 3, "disagree": 0}, "mean_difference": 0.103, "mean_absolute_difference_as_percent_of_the_mean_size": 1.1, "mean_absolute_difference_in_changes_between_members_as_percent_of_their_mean_size": 7.7}}}, {"quantity": "the threshold at 0 K of dissociative attachment, with the electron on what remains, in eV", "methods_and_checks": ["A threshold is the least energy that an electron has to bring for the parts at rest, with no barrier or resonance calculated, and a negative one means that the step gives out energy. Single points in PySCF, in a triple-zeta basis with diffuse functions (quadruple zeta for CCSD(T)), on ωB97X-D3(BJ) structures, with a shared spin–orbit shift and, unless the value is vertical, zero-point energy. A member may never have been made. Each ion has the lowest form that any start reached. Other isomers weren't searched for, and may lie lower. Thresholds of attachment aren't checked against measurements."], "members": [{"member": "e⁻ + SiMe3Et → SiMe2Et⁻ + CH3", "ωB97M-V": 3.05, "PBE0-D3(BJ)": 3.02, "r²SCAN-D4": 2.87, "B2GP-PLYP-D3(BJ)": 3.02, "CCSD(T)": 2.96}, {"member": "e⁻ + GeMe3Et → GeMe2Et⁻ + CH3", "ωB97M-V": 2.18, "PBE0-D3(BJ)": 2.2, "r²SCAN-D4": 1.99, "B2GP-PLYP-D3(BJ)": 2.2, "CCSD(T)": 2.18}, {"member": "e⁻ + SnMe3Et → SnMe2Et⁻ + CH3", "ωB97M-V": 1.41, "PBE0-D3(BJ)": 1.39, "r²SCAN-D4": 1.15, "B2GP-PLYP-D3(BJ)": 1.34, "CCSD(T)": 1.35}], "agreement": {"margin": 0.05, "all methods": {"on_each_member's_sign": {"agree": 3, "disagree": 0}, "on_each_pair's_order": {"agree": 3, "disagree": 0}}, "PBE0-D3(BJ) against ωB97M-V": {"on_each_member's_sign": {"agree": 3, "disagree": 0}, "on_each_pair's_order": {"agree": 3, "disagree": 0}, "mean_difference": -0.01, "mean_absolute_difference_as_percent_of_the_mean_size": 1.1, "mean_absolute_difference_in_changes_between_members_as_percent_of_their_mean_size": 3.0}, "r²SCAN-D4 against ωB97M-V": {"on_each_member's_sign": {"agree": 3, "disagree": 0}, "on_each_pair's_order": {"agree": 3, "disagree": 0}, "mean_difference": -0.21, "mean_absolute_difference_as_percent_of_the_mean_size": 9.5, "mean_absolute_difference_in_changes_between_members_as_percent_of_their_mean_size": 4.9}, "B2GP-PLYP-D3(BJ) against ωB97M-V": {"on_each_member's_sign": {"agree": 3, "disagree": 0}, "on_each_pair's_order": {"agree": 3, "disagree": 0}, "mean_difference": -0.0267, "mean_absolute_difference_as_percent_of_the_mean_size": 1.8, "mean_absolute_difference_in_changes_between_members_as_percent_of_their_mean_size": 5.5}, "CCSD(T) against ωB97M-V": {"on_each_member's_sign": {"agree": 3, "disagree": 0}, "on_each_pair's_order": {"agree": 3, "disagree": 0}, "mean_difference": -0.05, "mean_absolute_difference_as_percent_of_the_mean_size": 2.3, "mean_absolute_difference_in_changes_between_members_as_percent_of_their_mean_size": 5.5}}}]}